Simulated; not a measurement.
{"material": "amorphous Si₇₈Y₂₂ oxide", "family": "silicate, aluminate and oxynitride glasses", "design": {"Al": 0, "Mg": 0, "Sr": 0, "La": 0, "Y": 22, "Sc": 0, "Ta": 0, "Ti": 0, "nitrogen": 0}, "nominal_atomic_percent": {"Si": 26.99, "Y": 7.61, "O": 65.4}, "method": "A learned potential (a NEP fitted to r²SCAN) cooled 16 melts of about 399 atoms from 4024 K at 7 K/ps in LAMMPS. Anions were kept from pairing in the melts, and any percentage of N in the name is of the anions. The densities and neighbours are the potential's, at 300 K, over the 16 that stayed amorphous. The mean coordination counts the anions around a cation, which lie within 2.1 Å of Si and 3 Å of Y. The neighbours are counted in the same way. The rest are means over small cells, which the potential quenched faster. r²SCAN in the DFT code relaxed the atoms without spin, in a cell whose volume the potential had set, and HSE06 was run on the result. A gap lies between a cell's highest filled and lowest empty levels at Γ, so tail and defect states count. The formation energy is from the elements' crystals and O₂ and N₂ molecules, with no correction. The quench is many orders of magnitude faster than any real melt's, and the glass has no hydrogen or pores, so a deposited film may be denser or lighter. This composition may crystallise or unmix when it is really melted.", "check_against_measurements": {"summary": "This method's density was compared with 56 measurements on bulk silicate, aluminate and oxynitride glasses, of which 23 were new after the potential's last refit. It was 4% low on average and 11% low at worst, in the only glass with Ta, and a change between two glasses was off by 3.7% (root mean square). Only one glass had Ti, and every one with nitrogen also had Mg, Sr, Sc, Y or La. The number density is the same quantity over the known mean mass, so it has the same errors. No deposited film was compared, and nor was any gap, formation energy or coordination number.", "properties": {"density": {"bar": "met", "least_change_taken_as_resolved": "8%"}, "number density": {"bar": "met", "least_change_taken_as_resolved": "8%"}}}, "density_g_per_cm3": {"mean": 2.807, "standard_error": 0.012}, "atoms_per_nm3": {"mean": 68.142, "standard_error": 0.256}, "mean_coordination": {"mean": 4.469, "standard_error": 0.01}, "formation_energy_ev_per_atom": {"mean": -3.083, "standard_error": 0.009}, "r2scan_gap_ev": {"mean": 4.733, "standard_error": 0.134}, "hse06_gap_ev": {"mean": 5.801, "standard_error": 0.142}, "each_glass_density_g_per_cm3": [2.805, 2.748, 2.89, 2.782, 2.8, 2.804, 2.838, 2.855, 2.853, 2.762, 2.851, 2.81, 2.848, 2.773, 2.793, 2.697], "neighbours": {"Si": {"O": {"number": 4.003, "distance_angstrom": 1.629}}, "Y": {"O": {"number": 6.121, "distance_angstrom": 2.356}}}, "small_cells": {"asked": 6, "relaxed": 6, "with_hse06": 6, "whose_relaxation_ended_early": 0, "with_crystalline_order": 0}, "run_times": ["a learned potential's quench at 7 K/ps in LAMMPS, 4 melts to a run, 4 runs (399 to 401 atoms): 4,939 to 5,395 s each on 4 vCPUs (AMD EPYC).", "a learned potential's quench of 6 small cells in LAMMPS (81 atoms): 328 s on 4 vCPUs (AMD EPYC).", "r²SCAN relaxation, 6 runs (78 to 81 atoms): 28 to 194 s each on 16 vCPUs (AMD EPYC, Intel Xeon).", "r²SCAN single point, 6 runs (78 to 81 atoms): 6 to 11 s each on 16 vCPUs (AMD EPYC).", "HSE06 single point, 6 runs (78 to 81 atoms): 13 to 47 s each on 16 vCPUs (AMD EPYC)."]}